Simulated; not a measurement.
{"formula": "BaMnV2O8", "space_group": "P-3", "property": "magnetic ground state among collinear orders", "method": {"name": "r²SCAN+U (U = 1.7 eV on Mn and 1 eV on V)", "program": "dft", "known_error": "On oxides and halides with a U in our tests, it told rightly whether a magnet has a net moment or is an antiferromagnet in 158 of 184, missed measured ordered moments by 0.3 μB on average, and gave an order to 10 of 11 that really have none. Its competing phases and elements may have used any of our builds. Put on one zero, their energies agreed within 0.13 meV per atom in nine of ten, but about one magnetic run in fifty ended in another state."}, "notes": ["The moments are spins alone, and a site's is that within a sphere whose radius is about 0.4 of its atom's shortest bond.", "In our tests on oxides, the gap in r²SCAN with a U missed measured ones by 0.5 eV on average, and was about as often too wide as too narrow."], "caution": "Some of these results are doubtful; see the notes after them.", "structure": {"cell": {"a": 5.183, "c": 7.239}, "sites": [["Ba", "1a", 0, 0, 0], ["Mn", "1b", 0, 0, 0.5], ["V", "2d", "1/3", "2/3", 0.2813], ["O", "2d", "1/3", "2/3", 0.0528], ["O", "6g", 0.0571, 0.3134, 0.344]], "relaxed_in": "r²SCAN+U (U = 1.7 eV on Mn and 1 eV on V)", "starting_structure": "a calculated one from the Alexandria database"}, "values": {"magnetic_order": "ferromagnetic", "kind_of_order_is_decided_in_this_method": false, "net_moment_μB_per_formula_unit": 3.0, "magnetisation_T": 0.21, "site_moments_μB": {"Mn": 2.55}, "list_of_orders": [{"order": "parallel spins", "energy_meV_per_magnetic_atom": 0}, {"order": "spins opposed in none of the Mn–Mn pairs at 5.18 Å and all at 7.24 Å", "energy_meV_per_magnetic_atom": 0.0}, {"order": "spins opposed in 1/3 of the Mn–Mn pairs at 5.18 Å and all at 7.24 Å", "energy_meV_per_magnetic_atom": 1.8}, {"order": "spins opposed in 2/3 of the Mn–Mn pairs at 5.18 Å and none at 7.24 Å", "energy_meV_per_magnetic_atom": 3.6}]}, "ground_state": {"method": "r²SCAN+U", "program": "dft", "energy_above_hull_meV_per_atom": 5}, "notes_on_the_results": {"notes": ["By their coarse meshes of k-points, the list's energies can be several meV off.", "The magnetic order is undecided, since the lowest states are too close to rank with confidence. One of them has opposed spins and no net moment, and the values are for another.", "This is the lowest state found from six collinear starts. The list's distances and energies, per Mn, are from rougher runs with fewer k-points, on the structure relaxed from parallel spins. With the full k-points, and relaxed only where that promised a gain, the best other state lies within 0.1 meV per Mn of it. The list leaves out further states, from +3.6 up."]}}